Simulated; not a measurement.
{"formula": "SiBPN4", "space_group": "R3", "property": "dielectric response", "method": {"name": "r²SCAN perturbation theory, at 0 K", "program": "dft", "known_error": "In our tests against measurements, in r²SCAN, electronic permittivities of main-group and closed-shell compounds were typically 4% too high (65 crystals), and static ones under 20 were 4% off (85, mostly measured at room temperature)."}, "notes": ["The indices and the reflectance, at normal incidence, hold well below the gap and above the vibrations, and the polarisability is by Clausius and Mossotti's relation. A single permittivity is a mean over directions, and the single index and the reflectance follow from the mean electronic permittivity. The principal indices are listed lowest first, and the birefringence is their spread.", "Tensors have x along a and y in the plane of a and b, and a Born tensor is that of the atom at its site's listed position, with a row for each direction of the field. An element's sites are numbered in the structure's order.", "The listed frequencies are harmonic, at Γ and transverse, with each degenerate set given once. Stability away from Γ wasn't calculated.", "The static permittivity is for a cell that keeps its shape, so it leaves out any part from a piezoelectric strain.", "The remaining notes are on the crystal's structure and ground state.", "The gap in r²SCAN is typically 20 to 30% too narrow, by our tests."], "values": {"static_permittivity": 6.39, "electronic_permittivity": 3.56, "ionic_permittivity": 2.83, "refractive_index": 1.89, "principal_refractive_indices": [1.874, 1.891, 1.891], "birefringence": 0.017, "reflectance_below_the_gap": 0.094, "electronic_polarisability_Å3_per_formula_unit": 9.01, "static_permittivity_tensor": [[6.59, 0, 0], [0, 6.59, 0], [0, 0, 5.98]], "electronic_permittivity_tensor": [[3.58, 0, 0], [0, 3.58, 0], [0, 0, 3.51]], "born_charges_e": [{"site": "Si", "mean": 3.59, "tensor": [[3.24, 0.05, 0], [-0.05, 3.24, 0], [0, 0, 4.28]]}, {"site": "B", "mean": 2.02, "tensor": [[2.84, 0.17, 0], [-0.17, 2.84, 0], [0, 0, 0.4]]}, {"site": "P", "mean": 3.97, "tensor": [[3.66, -0.21, 0], [0.21, 3.66, 0], [0, 0, 4.58]]}, {"site": "N1", "mean": -2.49, "tensor": [[-1.4, 0.04, 0], [-0.04, -1.4, 0], [0, 0, -4.67]]}, {"site": "N2", "mean": -2.36, "tensor": [[-2.46, 0.13, -0.5], [0.16, -3.1, -0.3], [-0.55, -0.39, -1.53]]}], "infrared_active_frequencies_cm-1": [200, 439, 453, 547, 638, 755, 787, 915, 1003, 1038, 1236, 1391], "permittivity_that_each_adds": [0.25, 0.48, 0.34, 0.0, 0.04, 0.58, 0.01, 0.19, 0.26, 0.01, 0.44, 0.22], "other_optical_frequencies_cm-1": [], "highest_polar_longitudinal_frequency_cm-1": 1538}, "structure": {"cell": {"a": 4.579, "c": 13.552}, "sites": [["Si", "3a", 0, 0, 0], ["B", "3a", 0, 0, 0.3869], ["P", "3a", 0, 0, 0.7675], ["N", "3a", 0, 0, 0.88], ["N", "9b", 0.0115, 0.3212, 0.3848]], "relaxed_in": "r²SCAN", "starting_structure": "a calculated one from the Alexandria database"}, "ground_state": {"method": "r²SCAN", "program": "dft", "energy_above_hull_meV_per_atom": 26, "magnetic_order": "none"}, "notes_on_the_results": {"notes": ["Of the 2.83 that the ions add to the mean permittivity, 0.58 comes from the vibration at 755 cm⁻¹ (kinetic energy 37% N, 30% P, 17% B and 16% Si), 0.48 from that at 439 cm⁻¹ (82% N and 13% Si) and 0.44 from that at 1236 cm⁻¹ (65% B and 35% N). The lowest vibration that adds 0.1 or more is at 200 cm⁻¹ (98% N), and adds 0.25. The polar vibrations' mean frequency, weighted by what each adds and taken over inverse squares, is 476 cm⁻¹.", "The lowest optical vibration's kinetic energy is 98% N, and the highest one's 86% N and 11% P."]}, "run_times": {"this_property": ["r²SCAN DFPT Γ-point phonons, permittivity and Born charges with their ground state (7 atoms, 100 k-points, further k-points of its own for the field's response): 9 s on 16 vCPUs (AMD EPYC)."]}}